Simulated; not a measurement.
{"formula": "Ti3NbRu4", "space_group": "Pmmm", "property": "Mössbauer parameters", "of": {"nucleus": "99Ru"}, "method": {"name": "r²SCAN", "program": "dft", "known_error": "In our tests its isomer shifts missed 11 measured ones by 0.06 mm/s on average, of a range of 1.9."}, "notes": ["The parameters are for atoms at rest. Velocities are for the γ ray of 89.4 keV. The coupling is eQVzz, for the excited level's tabulated quadrupole moment Q of +231 mb (Stone, IAEA, INDC(NDS)-0833, 2021). A site's number counts its element's sites in the structure's order.", "The isomer shift is against Ru metal, from the density at the nucleus by a straight line that is fitted to the measured shifts of 11 sites. Four of those are complex ions, which we calculated in salts of our own choice. We haven't compared this nucleus's calculated couplings with measured ones.", "Where the asymmetry is near 1, the signs and Vzz's axis say little."], "structure": {"cell": {"a": 3.089, "b": 4.373, "c": 8.74}, "sites": [["Ti", "1a", 0, 0, 0], ["Ti", "2r", 0, 0.5, 0.2456], ["Nb", "1c", 0, 0, 0.5], ["Ru", "1f", 0.5, 0.5, 0], ["Ru", "1h", 0.5, 0.5, 0.5], ["Ru", "2s", 0.5, 0, 0.2466]], "relaxed_in": "r²SCAN", "starting_structure": "a calculated one from the Alexandria database"}, "values": {"sites": {"Ru1": {"isomer_shift_mm_per_s": 0.01, "quadrupole_coupling_mm_per_s": 0.07, "Vzz_1e21_V_per_m2": 0.86, "asymmetry": 0.52, "Vzz_axis": "along c"}, "Ru2": {"isomer_shift_mm_per_s": 0.04, "quadrupole_coupling_mm_per_s": -0.07, "Vzz_1e21_V_per_m2": -0.91, "asymmetry": 0.85, "Vzz_axis": "along c"}, "Ru3": {"isomer_shift_mm_per_s": 0.02, "quadrupole_coupling_mm_per_s": -0.02, "Vzz_1e21_V_per_m2": -0.29, "asymmetry": 0.95, "Vzz_axis": "along a"}}, "mean_isomer_shift_mm_per_s": 0.03}, "ground_state": {"method": "r²SCAN", "program": "dft", "energy_above_hull_meV_per_atom": 14, "magnetic_order": "none"}, "notes_on_the_results": {"notes": ["By Löwdin's projections, Ru1's d orbitals hold 7.42 electrons, and dxy + dx²−y² − (dxz + dyz)/2 − dz² is 0.00, with z along the axis of Vzz; Ru2's d orbitals hold 7.36 electrons, and dxy + dx²−y² − (dxz + dyz)/2 − dz² is −0.05, with z along the axis of Vzz; Ru3's d orbitals hold 7.39 electrons, and dxy + dx²−y² − (dxz + dyz)/2 − dz² is 0.00, with z along the axis of Vzz. These counts move charge from anions to cations, so they compare only between sites with like neighbours, and to about 0.03 electron. A positive imbalance makes Vzz more positive, but uneven p orbitals, which aren't counted, often outweigh it."]}, "run_times": {"this_property": ["r²SCAN single point with electric field gradients, 2 runs (8 atoms): 12 s (1,584 k-points) and 23 s (3,328 k-points) on 16 vCPUs (AMD EPYC).", "r²SCAN single point (8 atoms, 704 k-points): 31 s on 4 vCPUs (AMD EPYC).", "Together these used 11 vCPU-minutes."]}}